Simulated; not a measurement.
{"formula": "TlCo2PaO6", "space_group": "Cmcm", "property": "effective masses", "method": {"name": "r²SCAN+U without spin–orbit coupling or phonons, as the bare bands' conductivity masses, averaged over each edge's carriers at 300 K", "program": "The DFT code and BoltzTraP2 26.3.1"}, "notes": ["A carrier's mass is the harmonic mean over directions.", "The distance to the next band is the least at one k-point, among the states within 0.1 eV of the edge.", "The masses are averaged over magnetic domains.", "The moments are held in their order, which a real crystal may have lost at 300 K. Another order, even of nearly the same energy, can halve or double a heavy mass.", "Values are capped at 50 mₑ. A heavier mass is only rough, and the interpolation's noise can make it far too light.", "These masses can depend strongly on the U, and with the same U two codes differed by a quarter in one of our tests. Real carriers in such a crystal may hop as small polarons, which are left out.", "In reality an actinide's 5f bands are much changed by spin–orbit coupling and by correlation, which are left out, so the figures for any edge that is made of them are only a rough guide.", "The remaining notes are on the crystal's structure and ground state.", "Few compounds of Pa have been made, so a missing competing phase is likelier than usual.", "In our tests on oxides, the gap in r²SCAN with a U missed measured ones by 0.5 eV on average, and was about as often too wide as too narrow.", "With spin–orbit coupling a gap in r²SCAN+U is usually too narrow, so it needn't be nearer the real one than the gap without.", "r²SCAN+U can choose the wrong magnetic order, or give one to a crystal that really has none."], "caution": "Some of these results are doubtful; see the notes after them.", "structure": {"cell": {"a": 8.289, "b": 12.104, "c": 6.965}, "sites": [["Tl", "4c", 0, 0.1345, 0.25], ["Co", "8g", 0.169, 0.3883, 0.25], ["Pa", "4c", 0, 0.6585, 0.25], ["O", "8f", 0, 0.3486, 0.0663], ["O", "8g", 0.1815, 0.784, 0.25], ["O", "8g", 0.1914, 0.5349, 0.25]], "relaxed_in": "r²SCAN+U (U = 2.3 eV on Co)", "starting_structure": "a calculated one from the Alexandria database"}, "values": {"electron_mass_mₑ": "over 50", "electron_masses_by_direction_mₑ": {"along b": 36, "along a": "over 50", "along c": "over 50"}, "electron_density_of_states_mass_mₑ": 23, "effective_density_of_conduction_states_at_300_K_per_cm3": 2.7e+21, "distance_to_the_next_conduction_band_of_its_spin_eV": 0.0, "hole_mass_mₑ": 7.1, "hole_masses_by_direction_mₑ": {"along b": 4.1, "along a": 11, "along c": 12}, "hole_density_of_states_mass_mₑ": 9.6, "effective_density_of_valence_states_at_300_K_per_cm3": 7.5e+20, "distance_to_the_next_valence_band_of_its_spin_eV": 0.0}, "ground_state": {"method": "r²SCAN+U", "program": "dft", "energy_above_hull_meV_per_atom": 190, "magnetic_order": "antiferromagnetic"}, "notes_on_the_results": {"notes": ["Electrons: 36.2 mₑ along b, 65 along a and 81 along c, with a harmonic mean of 54. Their density-of-states mass, with all bands and valleys, is 22.5 mₑ. At the edge's own wavevector, the next band of its spin lies 0.02 eV higher. Among the states within 0.1 eV of the edge, that vertical distance falls to zero.", "The magnetic cell is twice as large as the crystal's primitive cell. That folds the bands, so the next band can be the same one, brought from another wavevector.", "The remaining notes are on the crystal's structure and ground state.", "The crystal's relaxation began in space group C2/c with 20 atoms in the primitive cell, and ended within 0.03 Å of the higher symmetry of space group Cmcm.", "The ground state's band edges weren't searched for again with spin–orbit coupling, so its gap with that may be too wide."], "on_the_method": {"known_error": "We have no test on magnets or on bands as narrow as its electrons' and holes', whose masses depend strongly on the functional and the U, and whose real carriers often hop as small polarons."}}, "run_times": {"this_property": ["r²SCAN+U single point with band energies, 10 runs (40 atoms, 96 k-points, spin-polarised): from 2.6 min (bands at 2 k-points) to 7.4 min (bands at 160 k-points) on 16 vCPUs (AMD EPYC), summing to 50 min.", "BoltzTraP2, band interpolation and Boltzmann transport (40 atoms, 46 bands, 540 irreducible k-points): 13 s on 4 vCPUs (AMD EPYC).", "Together these used 13 vCPU-hours."]}}